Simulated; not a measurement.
{"property": "capture of carriers at a defect's level", "host": "zinc-blende GaP", "formula": "GaP", "space_group": "F-43m", "defect": "Hf on a site of Ga", "symbol": "Hf_Ga", "level": "(0/-1)", "series": ["Capture at the levels of Hf_Ga in zinc-blende GaP", "Capture at the (0/-1) level of Hf_Ga in zinc-blende GaP, alone and with a neighbouring defect", "Capture at the (0/-1) level of defects on a site of Ga in zinc-blende GaP", "Capture at the (0/-1) level of Hf on a cation's site, in several hosts"], "method": "Every value is calculated by DFT, and not measured, in our plane-wave PAW DFT code. Each is under its method's name: the screened hybrid HSE06; DD-r²SCAN, which is r²SCAN with a share of 1/ε∞ = 0.107 of unscreened exact exchange; the middle-range hybrid HISS; or plain r²SCAN, whose gap is too narrow. The cell has 216 sites, on r²SCAN's lattice, with one mean-value k-point and smooth cutoffs centred on 300 eV (HSE06 and HISS) and 360 eV (DD-r²SCAN and r²SCAN). Each charge's start came from a search of many sites, shapes and spins in r²SCAN and HSE06. HSE06 relaxed those starts. To find two states that a downhill path joins, one charge's structure is then given the other charge and relaxed. Each method relaxed both states at those spins, and followed each along the line through the minima, with closed shells kept unpolarised. Lower electronic states were searched for at both minima's structures, and not at the other points. The points take a looser SCF tolerance than the default, which moved a test's energy by under 0.2 meV. Where the carrier leaves its orbital on the defect, the difference of the two curves is extended as a straight line. Levels have Kumagai and Oba's correction (Phys. Rev. B 89, 195205), and count from that method's own band edges. The ions beyond the cell are added, as a second vibration that a point charge displaces, to the relaxation energies, Huang–Rhys factors, light, barriers and cross-sections. Cross-sections follow Alkauskas, Yan and Van de Walle (Phys. Rev. B 90, 075202), on each method's anharmonic curves. All take HSE06's electron–phonon coupling with the bands within 26 meV of the edge, uncorrected for the cell's charge, and a point charge's Sommerfeld factor at HSE06's harmonic mean mass. That analysis is by our own code. There is no spin–orbit coupling, dispersion term, vibrational entropy or narrowing of the gap by vibrations.", "lab_check": {"result": "This kind missed most of the marks that were set before it was compared with measurements. Only its levels passed. The figures are HSE06's, mostly for Si, Ge and GaN, and no gate oxide or silicon nitride was checked.", "levels": "Passed in HSE06 and DD-r²SCAN, and missed in the other two. 55 of 57 were found, and missed by 0.13 eV on average (10% of the gap), and by up to 0.67. DD-r²SCAN's missed by 0.13, HISS's by 0.18 and r²SCAN's by 0.28. Differences within a host missed by 0.14 eV, which is 90% of their mean size, though those over 0.2 eV had the right sign in 93% of pairs. The only three in oxides (Ga₂O₃ and ZnO) were all about 0.4 eV too shallow (34 to 71% of their depth). HSE06's gaps of GaN and AlN are 8% too narrow, and the other hybrids' 5 to 16% too wide. Oxides' gaps may be further off.", "relaxation_energies": "Missed. 20 were too large by 0.17 eV on average (53% of the measured mean), as an offset and not a factor, and the other hybrids' were larger still. In GaN about 0.07 eV of that comes from how the measured ones are defined. Changes within a host were good to 28%, and those over 0.1 eV had the right sign in 96% of pairs. Ten phonon energies were 37% too low, largely as they leave out the ions beyond the cell.", "light": "Missed. All 16 energies were too low, by 0.45 eV on average (17%; DD-r²SCAN's missed by 12% and HISS's by 11%) and by up to 1.3 in ZnO, though changes over 0.2 eV within a host all had the right sign. Ten widths in GaN were within 11% on average, but their order was unreliable.", "cross_sections": "Missed badly. 30 of 44 got a value. The 16 that release under three times their relaxation energy were off by a median factor of 10, and by up to 10⁵. The other 14 were off by a median factor of about 6,000, and by up to 10¹⁰ or more, nearly all too low, as were all 7 at attractive centres.", "barriers": "Missed. The cross-sections' own had a value for only 11, which missed by 0.02 eV on average, or as much as their size. Of the 16 classical barriers on the curves, 8 were under 0.1 eV, and the rest were 0.12 to 2.3 eV. So a high barrier or a small cross-section here doesn't show that the real capture is slow."}, "known_error": "A random sample, of 69 levels of 25 defects, was repeated in HSE06 in a cell about twice as large, at one k-point. In gaps over 2 eV the levels moved by 0.3% of the gap on average, the relaxation energies by 1.5% of their mean and the barriers by 5% of theirs. In narrower gaps those were 1.3%, 7% and 27%, the last mostly in a few cases. Cross-sections typically moved under twofold, but at worst by over 10⁵ (in Ge). By the later, fuller set of those repeats, about one in nine distances between the minima, and one in seven Huang–Rhys factors, moved by 10% or more. Searching 26 crossings in all coordinates changed their barriers by about 20% of their mean, and lowered 5 by over 0.1 eV. In a small cell, VASP's HSE06 repeated 172 sums of the two relaxation energies to 0.3% of their mean in the wider gaps, and to 0.5% in the narrower. In one more it ended in another electronic state, and was 55% higher. A barrier that rests on an extended curve is rough. Searching 47 defects again, with three times the random moves, found a state that was over 0.1 eV lower at 5 of their 154 stable charges (3%), all in oxides.", "definitions": "Q is the mass-weighted distance along the straight line from the higher charge's minimum (x = 0) to the lower's (x = 1). A charge's relaxation energy is its energy at the other's structure above its own minimum. Its phonon energy is from the cell's curvature along Q about that minimum, and its Huang–Rhys factor counts the phonons in its relaxation. A barrier on the curves is the least classical energy at which the two states meet, with the carrier at its band's edge. Tunnelling or a crossing off the line can make a real activation energy far lower, and a repulsive centre's field adds to it. Marcus's is (released − λ)²/4λ, for the mean relaxation energy λ, where the two are within twofold. A capture is inverted if it releases more than the final charge's relaxation energy. Light's energies are vertical ones, between the level and that band's edge. They're given where they lie in the gap and both charges keep the carrier on the defect, and don't show that it glows. A width is at half height, for a Gaussian. It takes one vibration along the line for all those in the cell, and so is narrower than they would give wherever soft and stiff ones both take part. A cross-section is for direct capture by many phonons alone, into one final structure, and is the coefficient over √(3kT/m), with the density-of-states mass. It leaves out capture through excited or hydrogen-like states, other vibrations, Auger capture and light, so a real one can be far larger. The carrier is taken to be in its band, though many oxides trap holes by themselves. A host's atom between the sites, with an empty site beside it, has sometimes just swung aside by about 1 Å, with its bonds whole. A small v is a vacancy.", "notes_with_values_in_HSE06_unless_they_name_another_method": ["Some of these results are doubtful; see the notes after them."], "band_gap_eV": {"HSE06": 2.26, "DD-r²SCAN": 2.35, "HISS": 2.54, "r²SCAN": 1.85}, "level_above_valence_band_eV": {"HSE06": 2.12, "DD-r²SCAN": 2.1, "HISS": 2.42, "r²SCAN": 1.73}, "distance_between_the_minima_u½Å": {"HSE06": 1.01, "DD-r²SCAN": 1.05, "HISS": 0.97, "r²SCAN": 1.01}, "longest_move_of_an_atom_Å": {"HSE06": 0.03, "DD-r²SCAN": 0.04, "HISS": 0.03, "r²SCAN": 0.04}, "part_of_each_relaxation_energy_from_ions_beyond_the_cell_eV": 0.02, "states": [{"charge": 0, "net_spin_μB": 1, "structure_in_HSE06": "One Hf lies on a 4-fold site of Ga, with 4 P at 2.50 Å.", "relaxation_energy_eV": {"HSE06": 0.07, "DD-r²SCAN": 0.07, "HISS": 0.07, "r²SCAN": 0.06}, "phonon_energy_meV": {"HSE06": 19, "DD-r²SCAN": 19, "HISS": 21, "r²SCAN": 18}, "Huang_Rhys_factor": {"HSE06": 2.8, "DD-r²SCAN": 3.0, "HISS": 2.8, "r²SCAN": 2.7}}, {"charge": -1, "net_spin_μB": 2, "structure_in_HSE06": "One Hf lies on a 4-fold site of Ga, with 4 P at 2.49 Å.", "relaxation_energy_eV": {"HSE06": 0.07, "DD-r²SCAN": 0.07, "HISS": 0.07, "r²SCAN": 0.06}, "phonon_energy_meV": {"HSE06": 19, "DD-r²SCAN": 19, "HISS": 21, "r²SCAN": 18}, "Huang_Rhys_factor": {"HSE06": 2.8, "DD-r²SCAN": 2.9, "HISS": 2.8, "r²SCAN": 2.6}}], "electron_capture": {"reaction": "Hf_Ga(0) + e⁻ → Hf_Ga(-1)", "centre": "neutral", "energy_released_eV": {"HSE06": 0.14, "DD-r²SCAN": 0.26, "HISS": 0.12, "r²SCAN": 0.12}, "barrier_on_the_curves_eV": {"HSE06": 0.02, "HISS": 0.01, "r²SCAN": 0.01}, "Marcus's_barrier_eV": {"HSE06": 0.02, "DD-r²SCAN": 0.13, "HISS": 0.01, "r²SCAN": 0.01}, "emitted_light_eV": {"HSE06": 0.07, "DD-r²SCAN": 0.19, "r²SCAN": 0.05}, "its_width_at_0_K_eV": {"DD-r²SCAN": 0.11}, "absorbed_light_that_frees_the_carrier_eV": {"HSE06": 0.21, "DD-r²SCAN": 0.33, "HISS": 0.19, "r²SCAN": 0.18}, "direct_multiphonon_cross_section_at_300_K_cm²": {"HSE06": 1.7e-15, "DD-r²SCAN": 1.6e-16, "HISS": 1.9e-15, "r²SCAN": 2.2e-15}, "its_range_among_the_hybrids_in_decades": 1.1, "in_HSE06": {"coupling_eV_per_u½Å": 0.011, "coupling_taken_at": "Hf_Ga(-1)", "Sommerfeld_factor_at_300_K": 1.0, "coefficient_at_300_K_cm³_per_s": 3.3e-08, "cross_section_cm²": {"150 K": 1.8e-15, "450 K": 1.6e-15}, "its_activation_energy_near_300_K_eV": 0.0}}, "hole_capture": {"reaction": "Hf_Ga(-1) + h⁺ → Hf_Ga(0)", "centre": "attractive", "energy_released_eV": {"HSE06": 2.12, "DD-r²SCAN": 2.1, "HISS": 2.42, "r²SCAN": 1.73}, "barrier_rests_on_an_extended_curve_in": "HSE06, DD-r²SCAN, HISS and r²SCAN", "barrier_on_the_curves_eV": {"HSE06": "over 2.5", "DD-r²SCAN": "over 2.5", "HISS": "over 2.5", "r²SCAN": "over 2.5"}, "Marcus's_barrier_eV": {"HSE06": "over 2.5", "DD-r²SCAN": "over 2.5", "HISS": "over 2.5", "r²SCAN": "over 2.5"}, "emitted_light_eV": {"HSE06": 2.05, "DD-r²SCAN": 2.02, "HISS": 2.35, "r²SCAN": 1.67}, "its_width_at_0_K_eV": {"HSE06": 0.11, "DD-r²SCAN": 0.11, "HISS": 0.11, "r²SCAN": 0.1}, "absorbed_light_that_frees_the_carrier_eV": {"HSE06": 2.18, "DD-r²SCAN": 2.17, "HISS": 2.49, "r²SCAN": 1.79}, "doubts_on_the_cross_section": "In HSE06 the capture releases over three times its relaxation energy, where one vibration gives far too little, and other routes usually take over. An attractive centre often captures much faster through its hydrogen-like states.", "direct_multiphonon_cross_section_at_300_K_cm²": {"HSE06": "under 1e-24", "DD-r²SCAN": "under 1e-24", "HISS": "under 1e-24", "r²SCAN": "under 1e-24"}, "in_HSE06": {"coupling_eV_per_u½Å": 0.0017, "coupling_taken_at": "Hf_Ga(0)", "Sommerfeld_factor_at_300_K": 6.8}}, "agreement_between_methods": {"the_level_lies": {"in the gap's upper half": "HSE06, DD-r²SCAN, HISS and r²SCAN"}, "the_lower_barrier_on_the_curves_is": {"the electron's": "HSE06, DD-r²SCAN, HISS and r²SCAN"}, "the_electron's_capture_is": {"inverted": "HSE06, DD-r²SCAN, HISS and r²SCAN"}, "the_hole's_capture_is": {"inverted": "HSE06, DD-r²SCAN, HISS and r²SCAN"}, "range_of_λ_among_the_hybrids_as_percent_of_its_mean": 7}, "atoms_in_HSE06": {"orbital_that_takes_the_carrier": "By Löwdin's projections at x = 0.5 and one k-point, which can make like atoms differ, it has 58% on Hf1 (mostly d), and 6% on the half of the atoms that is furthest from the defect.", "bonds_and_near_distances_that_change_most_Å_from_0_to_-1": ["Ga4–P3 2.364 → 2.341", "Ga3–P2 2.363 → 2.342", "Ga2–P1 2.363 → 2.342", "Ga1–P4 2.364 → 2.343", "Ga5–P1 2.356 → 2.342", "Ga6–P2 2.356 → 2.342"], "columns": "atom | place at x = 0, in Å from the defect's middle | move to x = 1, in Å | moments at x = 0 and 1, in μB | Bader charges likewise", "nearest_atoms": ["Hf1 | 0.00 0.00 0.00 | -0.01 0.02 -0.01 | 0.55 0.90 | 1.76 1.60", "P1 | -1.43 -1.45 1.44 | 0.01 0.02 -0.01 | 0.04 0.08 | -1.16 -1.14", "P2 | 1.44 -1.45 -1.43 | -0.01 0.02 0.01 | 0.04 0.08 | -1.16 -1.14", "P3 | 1.44 1.45 1.44 | 0.00 -0.02 0.00 | 0.04 0.08 | -1.15 -1.14", "P4 | -1.43 1.46 -1.43 | -0.01 0.00 -0.01 | 0.03 0.06 | -1.16 -1.15", "Ga1 | -2.75 -0.01 -2.75 | -0.01 0.01 -0.01 | 0.00 0.02 | 0.97 0.95", "Ga2 | -2.74 0.01 2.75 | 0.00 -0.03 0.00 | 0.01 0.03 | 0.97 0.95", "Ga3 | 2.75 0.01 -2.74 | 0.00 -0.03 0.00 | 0.01 0.03 | 0.97 0.95", "Ga4 | 2.75 0.00 2.75 | 0.00 0.02 0.00 | 0.01 0.03 | 0.97 0.95", "Ga5 | -2.75 -2.77 0.01 | 0.01 0.02 0.01 | 0.02 0.03 | 0.95 0.95", "Ga6 | 0.01 -2.77 -2.75 | 0.01 0.02 0.01 | 0.02 0.03 | 0.95 0.95", "Ga7 | 2.77 2.77 0.01 | -0.01 -0.02 0.01 | 0.02 0.03 | 0.95 0.95", "Ga8 | 0.01 2.77 2.77 | 0.01 -0.02 -0.01 | 0.02 0.03 | 0.95 0.95"]}, "curves_in_HSE06": {"columns": "x | Q in u½Å | the cell's energy in eV above its own minimum, of Hf_Ga(0) | of Hf_Ga(-1). Brackets mark a point that the curve leaves out, as one charge's electrons are changing their state there or before it, and a dash one that wasn't obtained.", "points": ["-7.90 | -7.99 | 2.590 | –", "-5.74 | -5.81 | 1.393 | –", "-3.72 | -3.77 | 0.595 | (0.915)", "-1.78 | -1.80 | 0.138 | 0.328", "0.00 | 0.00 | 0.000 | 0.043", "0.50 | 0.51 | 0.011 | 0.011", "1.00 | 1.01 | 0.044 | 0.000", "2.80 | 2.84 | (0.306) | 0.142", "4.69 | 4.75 | – | 0.604", "6.59 | 6.68 | – | 1.403", "8.59 | 8.70 | – | 2.601"]}, "host_crystal": {"primitive_cell_Å": ["2.7260 -2.7260 0.0000", "-2.7260 0.0000 -2.7260", "2.7260 2.7260 0.0000"], "supercell_matrix": [[-3, -6, -3], [-3, 0, 3], [-3, 0, -3]], "nearest_image_Å": 16.4, "means_over_directions_in_r²SCAN": {"optical_permittivity": 9.38, "static_permittivity": 11.4, "mean_longitudinal_optical_phonon_meV": 49}, "masses_of_one_band_and_valley_in_HSE06": {"electron": {"density_of_states": 0.38, "harmonic_mean": 0.3}, "hole": {"density_of_states": 0.66, "harmonic_mean": 0.23}}}, "notes_on_the_results": {"notes_with_values_in_HSE06_unless_they_name_another_method": ["In this host bonds that should be equal can come out slightly unequal. "]}, "run_times": ["HSE06 relaxation and search for lower electronic states in our DFT code, 3 runs (216 atoms): 33 to 112 s each on one H100.", "HSE06 in our DFT code: both charges' relaxations, the points of both curves, and the searches for lower electronic states (216 atoms): 361 s on one H100.", "HSE06 relaxation of the perfect supercell, and band edges in the primitive cell, in our DFT code (216 atoms): 12 s on one H100.", "HSE06 electron–phonon couplings with the band edges in our DFT code (216 atoms): 386 s on one H100.", "DD-r²SCAN in our DFT code: both charges' relaxations, the points of both curves, and the searches for lower electronic states (216 atoms): 579 s on one H100.", "DD-r²SCAN relaxation of the perfect supercell, and band edges in the primitive cell, in our DFT code (216 atoms): 23 s on one H200.", "HISS in our DFT code: both charges' relaxations, the points of both curves, and the searches for lower electronic states (216 atoms): 592 s on one H100.", "HISS relaxation of the perfect supercell, and band edges in the primitive cell, in our DFT code (216 atoms): 26 s on one H100.", "r²SCAN in our DFT code: both charges' relaxations, the points of both curves, and the searches for lower electronic states (216 atoms): 3,058 s on 32 vCPUs (Intel Xeon 6975P-C).", "r²SCAN relaxation of the perfect supercell, and band edges in the primitive cell, in our DFT code (216 atoms): 112 s on 32 vCPUs (Intel Xeon)."]}